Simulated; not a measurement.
{"formula": "CsCuPaS4", "space_group": "P2_1/m", "property": "optical response and colour of a metal", "method": {"name": "r²SCAN+rVV10", "program": "dft", "known_error": "In our tests on 21 metals, its reflectance near 633 nm missed the measured one by 4 percentage points in the median, but by 19 to 28 in copper, TiN and AuAl₂, and in an earlier test by 38 in VN."}, "notes": ["The spectrum is that of independent particles, without local fields or spin–orbit coupling. The free electrons' damping isn't calculated, but taken as 0.1 eV. The transitions between bands are smeared by 0.1 eV, and their lifetimes, which would smooth peaks and dips, are left out.", "A reflectance is a flat surface's at normal incidence, and the colour is that of its mirror reflection in daylight. They and ε are means over polarisations. The film is free-standing and has that mean ε, and the sunlight is AM1.5G. The sphere is far smaller than the wavelength, and a value for a range is a mean over photon energy.", "The lowest plasmon is taken as the first energy at which ε₁ rises through zero with an ε₂ under 2, or under 5 if that zero is sharp. The strongest peak of energy loss can lie far higher. Over 8 eV ε₁ often grazes zero, so the plasmon can be many eV wide, and another zero could have counted. Its energy hasn't been tested against measurement.", "The remaining notes are on the crystal's structure and ground state.", "Few compounds of Pa have been made, so a missing competing phase is likelier than usual."], "structure": {"cell": {"a": 6.576, "b": 5.71, "c": 9.439, "beta": 107.25}, "sites": [["Cs", "2e", 0.2269, 0.25, 0.0444], ["Cu", "2e", 0.7607, 0.25, 0.6618], ["Pa", "2e", 0.2653, 0.25, 0.5564], ["S", "2e", 0.5489, 0.25, 0.81], ["S", "2e", 0.5689, 0.25, 0.4198], ["S", "4f", 0.0174, 0.5182, 0.6886]], "relaxed_in": "r²SCAN+rVV10", "starting_structure": "a calculated one from the Alexandria database"}, "values": {"unscreened_plasma_energy_of_free_electrons_eV": 2.45, "least_unscreened_plasma_energy_over_polarisations_eV": 0.05, "polarisation_of_plasmon_and_onset": "in the direction in which the crystal conducts best", "lowest_plasmon_eV": 19.76, "interband_onset_eV": 0.76, "reflectance_percent": {"450 nm": 26, "550 nm": 38, "633 nm": 34, "650 nm": 34}, "permittivity_at_633_nm": {"ε1": 8.4, "ε2": 8.5}, "interband_ε2": {"0.5 eV": 0.0, "0.75 eV": 0.37, "1 eV": 2.1, "1.25 eV": 2.7, "1.5 eV": 4.0, "2 eV": 9.2, "3 eV": 4.3, "5 eV": 3.9}, "colour_CIELAB": {"L*": 67, "a*": -6, "b*": 13, "C*": 14}, "sunlight_absorbed_by_an_opaque_piece_percent": 66, "daylight_through_a_10_nm_film_percent": 46, "width_of_hyperbolic_range_eV": 0.63, "absorption_of_a_small_sphere_in_water_um2_per_um3": {"400 to 700 nm": 18, "700 to 1350 nm": 5.1}, "mean_interband_ε2_from_800_to_2500_nm": 1.8}, "ground_state": {"method": "r²SCAN+rVV10", "program": "dft", "energy_above_hull_meV_per_atom": 24, "magnetic_order": "none"}, "notes_on_the_results": {"notes": ["The free electrons' plasma energy is 2.45 eV (4.2 along b, 0.2 along a and 0.0 perpendicular to the ab plane). The plasmon is given for light polarised in the direction in which the crystal conducts best. That polarisation's ε₁ first rises through zero at 1.24 eV, but with an ε₂ of 6.5 that is too damped to count as a plasmon. The lowest zero that is sharp, or has little loss, is the plasmon at 19.76 eV.", "Up to 8 eV, the mean ε₂ of the transitions between bands has local peaks of 10 at 2.1 eV and 6.6 at 7.0 eV. For light polarised in the direction in which the crystal conducts best, the ε₂ of the transitions between bands first reaches 1 at 0.76 eV. A clear window, in which it stays under 1 just above the plasmon, is looked for only where the plasmon lies under 5 eV.", "At 633 nm, by axis, ε is 3.7 + 10i along b, 7.9 + 3.3i at 7° from c and 14 + 12i nearly perpendicular to the bc plane. Depending on the polarisation, the reflectance runs from 25 to 41%, a contrast of 16 points.", "Between 0.5 and 5 eV, a small sphere of it in water absorbs with its most prominent peak at 2.64 eV, where its cross-section for each volume is 29 μm² per μm³ and ε is −1.7 + 5.3i for the polarisation that absorbs most. The sphere's plasmon needs ε₁ near −3.5 and a small ε₂.", "From 0.3 eV, the lowest energy that is looked at, to 0.93 eV the crystal is hyperbolic: ε₁ is negative for one polarisation and positive for another, and in both larger in size than ε₂. The loss matters least at 0.60 eV, where ε is −37 + 8.2i along b and 7.3 + 0.01i perpendicular to the ab plane. Its upper end is set by the negative ε₁, and just beyond it ε is −5.5 + 5.7i along b.", "Correlation, which makes the electrons of a narrow f band heavier, is left out, so the real plasma energies are probably lower. Its free electrons move almost only along one direction. Such a metal often opens a gap by a Peierls distortion, which needs a larger cell or less symmetry than the relaxation allows. r²SCAN+rVV10 misplaces the f levels of Pa, so the transitions from or to them are unreliable."]}, "run_times": {"this_property": ["r²SCAN+rVV10 single point with independent-particle optics (14 atoms, 200 k-points, 100-point k-mesh for the optics, 184 bands, k·p interpolation between the k-points): 92 s on 16 vCPUs (Intel Xeon)."]}}